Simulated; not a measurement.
{"material": "amorphous Zn₅₁Si₃₀W₁₉ oxide", "nominal_atomic_percent": {"O": 62.69, "Si": 11.19, "W": 7.09, "Zn": 19.03}, "how_its_cells_were_made": "The learned potential PET-MAD-S 1.6 cooled 6 melts of about 99 atoms (starting temperature 3300 to 4300 K) at 73 to 94 K/ps, with its pressure corrected to DFT's, to 45% of their starting temperature, and then to 300 K in a few ps. VASP, in r²SCAN+rVV10 without spin, then relaxed each glass's atoms and volume at 0 K. Springs kept the hot anions from pairing. So fast a quench leaves more disorder than a real glass has, and the composition may really crystallise or unmix.", "cells": 6, "density": {"method": "The volume that VASP's r²SCAN+rVV10 gave after the learned potential's quench.", "known_error": "It was 4% from the measured density (root mean square) in 45 oxide glasses and dense films.", "g_per_cm3": 4.77}, "thermal_conductivity": {"method": "Calculated by the harmonic theory of Allen and Feldman, in r²SCAN+rVV10 without spin, by our plane-wave PAW DFT code. That relaxed each cell's atoms again at its volume, to 0.003 eV/Å, and found its force constants by perturbation theory, at 500 eV and Γ. They were interpolated to 4×4×4 wavevectors, with the long-ranged forces of the Born charges. A mode's diffusivity sums its couplings to the others by the heat flux, and we gave that sum's delta function a Gaussian's standard deviation of 1.1 to 1.2 meV, which is four spacings of the lower half of the modes. The modes have Bose–Einstein statistics, and the structure is frozen at every temperature. Anharmonicity, the long free paths of sound waves, any electrons' heat and a film's interfaces are left out.", "known_error": "It usually reads low, and it failed its check on films. For about 55 bulk oxide glasses at room temperature, it gave a median 0.8 of the measured value, and 0.65 to 1.1 for eight in ten. About a quarter of those were measured as diffusivities, which we multiplied by our own heat capacities. For 19 oxide and nitride films the median was 0.8 too, but that range was 0.5 to 1.6, and it predicted the changes between one laboratory's films no better than assuming none. In–Zn and In–Ga–Zn oxides read 0.45 to 0.75, and no oxide of Hf or Zr could be checked. Other temperatures are nearly unchecked, and the cold values can be much lower still, as Si₃N₄'s was at 100 K.", "numerical_tests": "In tests on three to fourteen oxide cells each, other k-points, a higher cutoff or HSE06 moved the value at 300 K by under 2%. Twice the atoms moved Al₂O₃'s by 2%, and SiO₂'s by −1 ± 8%. VASP's force constants, with our own sum, agreed within 3% in two cells.", "at_300_k_w_per_m_k": 0.561, "its_standard_error_over_the_cells": 0.01, "by_cell_at_300_k_w_per_m_k": {"1": 0.606, "2": 0.542, "3": 0.541, "4": 0.545, "5": 0.552, "6": 0.578}, "thermal_diffusivity_at_300_k_mm2_per_s": 0.258, "by_temperature_w_per_m_k": {"100 K": 0.344, "150 K": 0.434, "200 K": 0.491, "250 K": 0.531, "300 K": 0.561, "400 K": 0.601, "500 K": 0.626, "600 K": 0.643}}, "minimum_thermal_conductivity": {"method": "Cahill and Pohl's formula, for comparison, with the speeds of sound from Voigt's averages of VASP's r²SCAN+rVV10 elastic constants. For those a learned potential proposed how the ions follow a strain.", "known_error": "For about 75 oxides and nitrides, the value at 300 K was a median 1.0 times the measured one, and 0.7 to 1.6 for eight in ten. Such cells' Young's moduli average about a fifth under the measured ones, so the speeds are probably a tenth low.", "longitudinal_and_transverse_speeds_km_per_s": [4.03, 2.15], "at_300_k_w_per_m_k": 0.76, "at_high_temperature_w_per_m_k": 0.82}, "thermodynamics": {"method": "Our harmonic sums over the same r²SCAN+rVV10 modes of our DFT code, at constant volume.", "known_error": "They weren't checked against measurements. They leave out anharmonicity, expansion, the glass transition and the configurational entropy.", "heat_capacity_j_per_g_k": {"100 K": 0.209, "150 K": 0.296, "200 K": 0.363, "250 K": 0.415, "300 K": 0.456, "400 K": 0.514, "500 K": 0.551, "600 K": 0.575}, "vibrational_entropy_at_300_k_j_per_k_and_mole_of_atoms": 20.2, "zero_point_energy_mev_per_atom": 78.3}, "vibrations": {"method": "Our sums over the same harmonic r²SCAN+rVV10 modes and Allen–Feldman diffusivities of our DFT code, with the cells pooled. A participation ratio is 1 where all atoms share a mode's energy equally.", "known_error": "They weren't checked against measurements. In four cells of various glasses, VASP's wavenumbers agreed within about 5 cm⁻¹ (root mean square). So small a cell describes the lowest band poorly, and overstates a localised mode's participation ratio.", "columns": ["per cent of the modes", "their mean diffusivity in mm²/s", "per cent of the conductivity at 300 K", "their mean participation ratio at Γ", "per cent of the infrared intensity at Γ, by the Born charges of every cell"], "by_wavenumber_per_cm": {"0 to 100": [12.0, 0.455, 29.7, 0.25, 0.8], "100 to 200": [18.3, 0.336, 32.3, 0.35, 3.8], "200 to 300": [14.4, 0.237, 16.7, 0.37, 5.7], "300 to 400": [12.4, 0.172, 9.4, 0.32, 6.5], "400 to 500": [10.7, 0.125, 5.1, 0.24, 6.8], "500 to 600": [7.0, 0.101, 2.3, 0.15, 8.6], "600 to 700": [3.7, 0.066, 0.6, 0.09, 5.8], "700 to 800": [3.5, 0.074, 0.5, 0.09, 10.3], "800 to 900": [6.2, 0.139, 1.3, 0.12, 22.8], "900 to 1000": [6.8, 0.179, 1.5, 0.14, 16.8], "1000 to 1100": [4.2, 0.137, 0.5, 0.09, 9.6], "1100 to 1200": [0.8, 0.066, 0.0, 0.04, 2.3], "1200 to 1300": [0.1, 0.007, 0.0, 0.02, 0.1]}}, "dielectric_response": {"method": "Perturbation theory in r²SCAN+rVV10 by our DFT code, on a shifted 2×2×2 mesh, with the ions' part from the harmonic modes at Γ. One soft mode can dominate that part in a cell, so these are medians over every cell.", "known_error": "These weren't themselves checked against measurements. In 356 oxide cells both constants were a median 2% above those of a method in VASP, whose static constant erred by about 25% against measured oxides. That one was 1.6 to 1.8 times too high for five of nine films with much La or Zr, and only 0.4 to 0.6 of the four highest measured constants, those of Nb₂O₅, SrTa₂O₆, LaLuO₃ and a bismuth borate.", "electronic_dielectric_constant": 3.15, "static_dielectric_constant": 9.08, "mean_born_charges_e": {"O": -1.79, "Si": 3.28, "W": 4.68, "Zn": 2.21}}, "run_times": ["r²SCAN+rVV10 relaxation, perturbation theory with a field and Allen–Feldman sums in our DFT code, 6 runs (97 to 99 atoms): 460 to 591 s each on 16 vCPUs (AMD EPYC)."]}